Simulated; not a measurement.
{"formula": "K2Re3S6", "space_group": "C2/c", "property": "orbital make-up of the electronic states", "method": {"name": "r²SCAN, with Löwdin's projections of the states", "program": "our DFT code", "known_error": "In our tests on 61 crystals, our DFT code and VASP agreed within 0.05 eV on a centre and 1 point on a share nine times in ten, but another choice of orbitals often changes a share by 10 to 60% of itself, and typically moves a centre by 0.1 eV, or by 0.3 for an early metal's d and 0.7 for a metal's p."}, "notes": ["Our DFT code projects the states on free atoms' orbitals, made orthogonal by Löwdin's method, and our own script averages over energy, so counts and shares are approximate.", "A shell's centre is the mean energy of the middle 80% of its filled states, over all its element's atoms, and its marks are the means around their 10% and 90% points. Its count includes its share of the bonds, so a formally empty shell has one too.", "Energies are from the valence-band top, and states are counted down to −12 eV, or −17 for K 3p and S 3p. A shell may have gaps between its marks, so its centre is a mean and needn't be a level. Weight in a distant band can pull a mark far out, and the centre too.", "The shares of the highest filled and the lowest empty state are means over any states that are degenerate with them. Those within 0.3 eV can differ, since a flatter band nearby can outweigh that state.", "The rest of the states lies in shells that aren't named, such as most elements' outer s, or in no orbital, as between the atoms. Most metals' empty p shells aren't projected on, so their neighbours' counts and shares take in part of that weight.", "These states are calculated without spin–orbit coupling, which would split Re 5d.", "The remaining notes are on the crystal's structure and ground state.", "The gap in r²SCAN is typically 20 to 30% too narrow, by our tests."], "values": {"filled_shells": {"K 3p": {"electrons_per_atom": 6.0, "centre_eV": -13.94, "lower_mark_eV": -14.3, "upper_mark_eV": -13.5}, "Re 5d": {"electrons_per_atom": 5.5, "centre_eV": -3.4, "lower_mark_eV": -6.2, "upper_mark_eV": -0.9}, "S 3p": {"electrons_per_atom": 4.6, "centre_eV": -3.27, "lower_mark_eV": -6.0, "upper_mark_eV": -0.7}}, "shares_within_0.3_eV_of_the_valence_band_top_percent": {"S 3p": 77, "Re 5d": 20, "the rest": 3}, "shares_within_0.3_eV_of_the_conduction_band_bottom_percent": {"Re 5d": 59, "S 3p": 31, "the rest": 10}, "shares_of_the_highest_filled_state_percent": {"S 3p": 76, "Re 5d": 22, "the rest": 2}, "shares_of_the_lowest_empty_state_percent": {"Re 5d": 54, "S 3p": 33, "the rest": 13}}, "structure": {"cell": {"a": 16.571, "b": 9.787, "c": 11.909, "beta": 91.47}, "sites": [["K", "4e", 0, 0.1084, 0.25], ["K", "4e", 0, 0.7141, 0.25], ["K", "8f", 0.116, 0.2578, 0.0189], ["Re", "8f", 0.1565, 0.3474, 0.475], ["Re", "8f", 0.2074, 0.1751, 0.6287], ["Re", "8f", 0.2078, 0.1067, 0.4151], ["S", "8f", 0.0299, 0.4705, 0.4259], ["S", "8f", 0.0836, 0.1385, 0.5182], ["S", "8f", 0.1475, 0.083, 0.8021], ["S", "8f", 0.1637, 0.4046, 0.6705], ["S", "8f", 0.1642, 0.2787, 0.2815], ["S", "8f", 0.2426, 0.4598, 0.9348]], "relaxed_in": "r²SCAN", "starting_structure": "a measured one from the Crystallography Open Database"}, "ground_state": {"method": "r²SCAN", "program": "our DFT code", "energy_above_hull_meV_per_atom": 0, "magnetic_order": "none"}, "notes_on_the_results": {"notes": ["The highest energy at which K 3p holds most of the states is −13.63 eV, with no empty range between that and the next filled states."]}, "run_times": {"this_property": ["Our DFT code, r²SCAN single point with density of states (44 atoms, 3×3×3 k-mesh, 245-point k-mesh for the density of states): 3.3 min on 16 vCPUs (AMD EPYC)."]}}